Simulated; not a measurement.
{"formula": "Hf3N4", "space_group": "C2/m", "property": "point defect", "of": {"defect": "interstitial Li"}, "method": {"name": "HSE06 supercell at one k-point, with the atoms held where r²SCAN left them after a search in PBEsol, and corrected for its size", "program": "VASP 6.6.1, with our DFT code for the band gap and the permittivities, and pydefect 0.10.1 for the correction"}, "notes": ["Charges from +1 to −1 were calculated, in a supercell of 63 atoms whose images lie 9.6 Å apart. There, at one mean-value k-point, away from Γ, VASP relaxed eight defect structures with PBEsol, and then, with r²SCAN, the best at each charge that the defect held. A relaxation stops, often at its first step in the second functional, once it is predicted to gain under 4 meV more in the first or 8 meV in the second, and that gain is counted. One that runs out of steps may have up to 50 meV left. The size correction (after Kumagai and Oba) uses a static permittivity of 31 to 64 by axis.", "Only its likeliest places were calculated, so a lower one may have been missed. Only the nearest neighbours are listed, so longer bonds may be left out.", "A shallow level's depth isn't the hybrid's own, since the model takes its mass and permittivity from the study in r²SCAN.", "The remaining notes are on the crystal's structure and ground state.", "The gap in r²SCAN is typically 20 to 30% too narrow, by our tests."], "caution": "Some of these results are doubtful; see the notes after them.", "values": {"host_band_gap_eV": 1.89, "stable_charges": [1, 0], "transition_levels": [{"charges": "+1/0", "above_valence_band_eV": 1.89, "below_conduction_band_eV": 0.0, "kind": "shallow donor"}]}, "structure": {"cell": {"a": 10.579, "b": 3.201, "c": 5.631, "beta": 105.48}, "sites": [["Hf", "2a", 0, 0, 0], ["Hf", "4i", 0.2272, 0, 0.7262], ["N", "4i", 0.1547, 0, 0.3401], ["N", "4i", 0.3799, 0, 0.1098]], "relaxed_in": "r²SCAN", "starting_structure": "a calculated one from the Open Quantum Materials Database"}, "ground_state": {"method": "r²SCAN", "program": "our DFT code", "energy_above_hull_meV_per_atom": 0, "magnetic_order": "none"}, "notes_on_the_results": {"notes": ["VASP then ran HSE06 on two of the defect's structures and on the perfect cell, with the atoms held. Those are the states that were stable in r²SCAN or might become so, and the hybrid hasn't tested any other charge. The valence-band top is the perfect cell's highest level, moved by r²SCAN's step from its k-point to the true top, and the gap of 1.9 eV is HSE06's by our DFT code. These values leave out spin–orbit coupling, which hardly changes the ground state's gap.", "As the Fermi level rises through the gap, the defect's charge goes from +1 to 0. (+1/0) is shallow: no deeper state of its electron was found, and a hydrogen-like model with a calculated band mass of 0.55 free-electron masses binds it by under 0.01 eV. No negative state was found to be stable in the gap.", "Counting from the valence-band top, the study from r²SCAN's energies, in the same gap, has (+1/0) shallow, under 0.01 eV from the conduction-band bottom by a hydrogen-like model.", "At a charge of +1, it has 4 N at 2.12 to 2.49 Å.", "In HSE06 some of the charge is in a band at a charge of 0, so that state is left out.", "These further numbers aren't settled. A state at a charge of 0 isn't counted, since some of the charge is in a band. If it is counted, then by HSE06's own states, at +1 and 0, (+1/0) lies 0.17 eV inside the conduction band. The energy of so spread an electron depends on the cell. At its one k-point, the perfect crystal's lowest empty level lies 0.43 eV above the conduction-band bottom, and the electron gains up to 0.16 eV by exchange with itself."], "on_the_method": {"known_error": "This sort of defect wasn't checked systematically, but donors' levels deeper than 0.1 eV were 0.3 eV from measured ones on average, and anion vacancies' 0.5 eV."}}, "run_times": {"this_property": ["Our DFT code, r²SCAN single point (7 atoms, 108 k-points): 7 s on 4 vCPUs (Intel Xeon).", "Our DFT code, HSE06 single point with band energies (7 atoms, 196 k-points, bands at 4 k-points): 2.3 min on 16 vCPUs (Intel Xeon).", "Our DFT code, r²SCAN single point with band energies (7 atoms, 225 k-points, bands at 4 k-points): 10 s on 4 vCPUs (Intel Xeon).", "Our DFT code, r²SCAN DFPT Γ-point phonons, permittivity and Born charges with their ground state (7 atoms, 240 k-points, further k-points of its own for the field's response): 59 s on 16 vCPUs (AMD EPYC).", "pydefect, finite-size charge corrections, 9 runs: 2 to 4 s each on 4 vCPUs, summing to 26 s.", "Its runs, timed or not, include those on the perfect crystal, and the semilocal search for the defect's structures."]}}